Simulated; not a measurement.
{"formula": "InAs3", "space_group": "R-3m", "property": "electric field gradients and quadrupole couplings", "method": {"name": "r²SCAN", "program": "dft", "known_error": "In our tests on 74 crystals, 83 quadrupole couplings of various elements lay typically 10% from the measured ones, and within 25% four times in five, though small ones can be far off."}, "notes": ["The gradients are for atoms at rest. Vzz is the tensor's principal value of largest size. A coupling is the size of eQVzz/h, for the isotope's tabulated quadrupole moment Q (Stone, IAEA, INDC(NDS)-0833, 2021).", "Spin–orbit coupling is left out, which can move the gradients at and beside In. In our tests it moved some heavy elements' by next to nothing, and Bi's in Bi₂Se₃ by over half."], "caution": "Some of these results are doubtful; see the notes after them.", "values": {"sites": {"In": {"Vzz_1e21_V_per_m2": 5.37, "asymmetry": 0.0, "isotope": "115In", "quadrupole_coupling_size_MHz": 100, "highest_NQR_line_MHz": 16.7}, "As": {"Vzz_1e21_V_per_m2": -11.8, "asymmetry": 0.65, "Vzz_axis": "at 89° to its shortest bond (to As)", "isotope": "75As", "quadrupole_coupling_size_MHz": 88.7, "highest_NQR_line_MHz": 47.3}}}, "structure": {"cell": {"a": 7.888, "c": 10.464}, "sites": [["In", "6c", 0, 0, 0.2273], ["As", "18h", 0.1532, 0.8468, 0.5601]], "relaxed_in": "r²SCAN", "starting_structure": "a calculated one from the Alexandria database"}, "ground_state": {"method": "r²SCAN", "program": "dft", "energy_above_hull_meV_per_atom": 74, "magnetic_order": "none"}, "notes_on_the_results": {"notes": ["By Löwdin's projections, As's p orbital along the axis of Vzz holds 1.28 electrons, and the two across it 1.03 each on average. These counts move charge from anions to cations, so they compare only between sites with like neighbours, and to about 0.03 electron. In our tests such counts followed large changes of a gradient, but not always those of about 10%.", "At In, a coarser mesh of k-points may change the gradient by up to a quarter, or by 0.04 × 10²¹ V/m² where it is small."]}, "run_times": {"this_property": ["r²SCAN single point with electric field gradients (8 atoms, 2,592 k-points): 20 s on 16 vCPUs (Intel Xeon).", "r²SCAN single point with electric field gradients (8 atoms, 1,024 k-points): 23 s on 4 vCPUs (AMD EPYC).", "r²SCAN single point (8 atoms, 500 k-points): 29 s on 4 vCPUs (Intel Xeon).", "Together these used 8.8 vCPU-minutes."]}}